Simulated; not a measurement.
{"formula": "CrFe", "space_group": "Cmme", "property": "magnetic ground state among collinear orders", "method": {"name": "r²SCAN", "program": "dft", "known_error": "On metals of V to Ni other than oxides and halides in our tests, it told rightly whether a magnet has a net moment or is an antiferromagnet in 82 of 96, made strong magnets' net moments 14% too large on average, and gave moments to 13 of 22 that have no magnetic order. Its competing phases and elements may have used any of our builds. Put on one zero, their energies agreed within 0.13 meV per atom in nine of ten, but about one magnetic run in fifty ended in another state."}, "notes": ["The moments are spins alone, and a site's is that within a sphere whose radius is about 0.4 of its atom's shortest bond.", "r²SCAN puts the magnetic metals Cr, Fe and Co too low in energy beside many of their compounds, so one that has been made can seem unstable, most of all where that element is among its competing phases.", "Plain r²SCAN's moments in the antiferromagnetic metals that we tested were about right where the measured ones are large, but 1 to 2 μB too high where those are about 2 μB or less. Plain r²SCAN also gives moments, small or large, to many metals that have no magnetic order."], "caution": "Some of these results are doubtful; see the notes after them.", "values": {"magnetic_order": "antiferromagnetic", "kind_of_order_is_decided_in_this_method": false, "net_moment_μB_per_formula_unit": 0.0, "site_moments_μB": {"Cr": [0.24, -0.24], "Fe": [2.58, -2.58]}, "list_of_orders": [{"order": "the ground state's order (spins opposed in 1/3 of the Cr–Cr pairs at 2.44 Å, none of the Fe–Fe pairs at 2.45 Å, all of the Cr–Fe pairs at 2.47 Å, none of the Fe–Fe pairs at 2.48 Å, all at 6.17 Å and none at 6.19 Å)", "energy_meV_per_magnetic_atom": -2.7}, {"order": "parallel spins", "energy_meV_per_magnetic_atom": 0}, {"order": "spins opposed in none of the Fe–Fe pairs at 2.45 Å, all at 2.48 Å, none at 6.17 Å and all at 6.19 Å (0.1 μB on Cr)", "energy_meV_per_magnetic_atom": 158}, {"order": "spins opposed in all of the Cr–Cr pairs at 2.44 Å, all of the Fe–Fe pairs at 2.45 Å, all of the Cr–Fe pairs at 2.47 Å, none of the Fe–Fe pairs at 2.48 Å, all at 6.17 Å and none at 6.19 Å (1.7 μB on Cr)", "energy_meV_per_magnetic_atom": 214}]}, "measured": ["Measured on Fe0.5Cr0.5 (alloy, Im-3m): saturation moment per atom 0.93 μB (saturation magnetisation at 0 K)."], "structure": {"cell": {"a": 2.864, "b": 3.963, "c": 8.035}, "sites": [["Cr", "4g", 0, 0.25, 0.1229], ["Fe", "4g", 0, 0.25, 0.6252]], "relaxed_in": "r²SCAN", "starting_structure": "a calculated one from the Alexandria database"}, "ground_state": {"method": "r²SCAN", "program": "dft", "energy_above_hull_meV_per_atom": 192}, "notes_on_the_results": {"notes": ["By their coarse meshes of k-points, the list's energies can be several meV off.", "The magnetic order is undecided, since the lowest states are too close to rank with confidence. One of them has a net moment of 2.2 μB per formula unit, and the values are for another. Spins are parallel out to 6.11 Å, and opposed in 1/3 of the Fe–Fe pairs at 6.18 Å and in none at 6.28 Å. The spins form (001) layers 2.0 to 6.0 Å apart, two up and two down.", "This is the lowest state found from 28 collinear starts. The list's distances and energies, per Fe, are from rougher runs with fewer k-points, on the structure relaxed from parallel spins. With the two compared states relaxed and with the full k-points, this state lies 1.7 meV per Fe below parallel spins. The list leaves out further states, from +176 up."]}}